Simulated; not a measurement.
{"formula": "RhGa2Sn", "space_group": "Cmcm", "property": "optical response and colour of a metal", "method": {"name": "r²SCAN", "program": "dft", "known_error": "In our tests on 21 metals, its reflectance near 633 nm missed the measured one by 4 percentage points in the median, but by 19 to 28 in copper, TiN and AuAl₂, and in an earlier test by 38 in VN."}, "notes": ["The spectrum is that of independent particles, without local fields or spin–orbit coupling. The free electrons' damping isn't calculated, but taken as 0.1 eV. The transitions between bands are smeared by 0.1 eV, and their lifetimes, which would smooth peaks and dips, are left out.", "A reflectance is a flat surface's at normal incidence, and the colour is that of its mirror reflection in daylight. They and ε are means over polarisations. The film is free-standing and has that mean ε, and the sunlight is AM1.5G. The sphere is far smaller than the wavelength, and a value for a range is a mean over photon energy.", "The lowest plasmon is taken as the first energy at which ε₁ rises through zero with an ε₂ under 2, or under 5 if that zero is sharp. The strongest peak of energy loss can lie far higher. Over 8 eV ε₁ often grazes zero, so the plasmon can be many eV wide, and another zero could have counted. Its energy hasn't been tested against measurement.", "The remaining notes are on the crystal's structure and ground state.", "r²SCAN puts grey tin, the reference for Sn, about 0.1 eV per atom too far below white tin, the metal (against the real difference in Mehl et al., arXiv:2010.07168). So a metal's formation energy can be about 0.1 eV too high for each Sn atom, as our fit to measured intermetallics also finds, with a wide scatter. That changes its energy above the hull only where elemental Sn is a competing phase."], "structure": {"cell": {"a": 3.769, "b": 9.047, "c": 8.238}, "sites": [["Rh", "4c", 0, 0.2158, 0.25], ["Ga", "8f", 0, 0.3584, 0.5399], ["Sn", "4c", 0, 0.9275, 0.25]], "relaxed_in": "r²SCAN", "starting_structure": "a calculated one from the Alexandria database"}, "values": {"unscreened_plasma_energy_of_free_electrons_eV": 4.73, "least_unscreened_plasma_energy_over_polarisations_eV": 4.1, "polarisation_of_plasmon_and_onset": "along a", "lowest_plasmon_eV": 15.28, "interband_onset_eV": null, "reflectance_percent": {"450 nm": 56, "550 nm": 60, "633 nm": 60, "650 nm": 61}, "permittivity_at_633_nm": {"ε1": -1.8, "ε2": 28}, "interband_ε2": {"0.5 eV": 29, "0.75 eV": 42, "1 eV": 45, "1.25 eV": 37, "1.5 eV": 35, "2 eV": 27, "3 eV": 18, "5 eV": 11}, "plasmonic_quality_−ε1/ε2_at_633_nm": 0.06, "colour_CIELAB": {"L*": 82, "a*": -2, "b*": 3, "C*": 4}, "sunlight_absorbed_by_an_opaque_piece_percent": 38, "daylight_through_a_10_nm_film_percent": 16, "width_of_hyperbolic_range_eV": 0.0, "absorption_of_a_small_sphere_in_water_um2_per_um3": {"400 to 700 nm": 12, "700 to 1350 nm": 3.7}, "mean_interband_ε2_from_800_to_2500_nm": 39}, "ground_state": {"method": "r²SCAN", "program": "dft", "energy_above_hull_meV_per_atom": 103, "magnetic_order": "none"}, "notes_on_the_results": {"notes": ["The free electrons' plasma energy is 4.73 eV (5.6 along a, 4.1 along b and 4.3 along c). The plasmon is given for light polarised along a, where the crystal conducts best. With the transitions between bands, the lowest plasmon lies at 15.28 eV, where that polarisation's ε₁ rises through zero and ε₂, with the free electrons' part, is 0.61.", "Up to 8 eV, the mean ε₂ of the transitions between bands has a local peak of 45 at 0.9 eV. For light polarised along a, the ε₂ of the transitions between bands is already over 1 at 0.3 eV, the lowest energy that is looked at, so no onset is given. A clear window, in which it stays under 1 just above the plasmon, is looked for only where the plasmon lies under 5 eV.", "At 633 nm, by axis, ε is −4.6 + 27i along a, −3.8 + 34i along b and 3.1 + 24i along c. Depending on the polarisation, it reflects 62% along a, 64% along b and 54% along c, a contrast of 9 points by the unrounded values.", "The absorption of a small sphere of it in water has no strong, clear peak between 0.5 and 5 eV, but rises to 49 μm² per μm³ by 5 eV. The sphere's plasmon needs ε₁ near −3.5 and a small ε₂.", "From 0.49 eV to 3.80 eV, ε₁ is negative for one polarisation and positive for another. But to count as hyperbolic it has to be larger in size than ε₂ in both, and no such range is 0.05 eV wide. Within that stretch it comes nearest at 0.72 eV, where ε is −21 + 57i along a, 6.7 + 52i along b and 13 + 35i along c."]}, "run_times": {"this_property": ["r²SCAN single point with independent-particle optics (8 atoms, 432 k-points, 216-point k-mesh for the optics, 110 bands, k·p interpolation between the k-points): 82 s on 4 vCPUs (AMD EPYC)."]}}